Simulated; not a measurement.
{"formula": "RuBiAs", "space_group": "P2_1/c", "property": "relaxed structure and formation energy", "method": {"name": "r²SCAN", "program": "our DFT code", "known_error": "On compounds other than oxides and halides in our tests, it missed measured formation enthalpies by 0.06 eV per atom and volumes by 1.6% on average. Its competing phases and elements may have used any of our builds. Put on one zero, their energies agreed within 0.13 meV per atom in nine of ten, but about one magnetic run in fifty ended in another state."}, "notes": ["A learned potential took the relaxation's first steps, and DFT finished it. No distortion of lower symmetry was looked for, except any that an order of spins or orbitals brings, so the crystal may be unstable against one.", "The hull is built from a list of measured and predicted phases of these elements, in the same method. Most of those were relaxed by a learned potential and then loosely by DFT, which in a few left the potential's cell as it was.", "In our tests the cohesive energies of 22 transition metals missed by 0.4 eV per atom on average, and a compound carries its elements' errors in proportion.", "Without spin–orbit coupling, which lowers free atoms of Tl, Pb, Bi and Po, the cohesive energy is too high.", "The states at the Fermi level are averaged over about 0.1 eV.", "Our list of phases has no other structure of this formula, so none was compared."], "structure": {"cell": {"a": 6.479, "b": 6.463, "c": 6.546, "beta": 111.65}, "sites": [["Ru", "4e", 0.1991, 0.019, 0.1956], ["Bi", "4e", 0.3558, 0.6277, 0.1335], ["As", "4e", 0.1431, 0.1515, 0.8388]], "relaxed_in": "r²SCAN", "before_relaxation": {"source": "a calculated one from the Alexandria database", "space_group": "P2_1/c", "cell": {"a": 6.508, "b": 6.529, "c": 6.598, "beta": 111.8}, "sites": [["Ru", "4e", 0.1984, 0.0186, 0.1965], ["Bi", "4e", 0.3549, 0.6282, 0.1333], ["As", "4e", 0.1447, 0.1539, 0.8412]]}}, "values": {"formation_energy_eV_per_atom": -0.137, "energy_above_hull_meV_per_atom": 88, "cohesive_energy_eV_per_atom": 3.95, "band_gap_eV": 0.0, "states_at_fermi_level_per_eV_per_atom": 0.49, "unenhanced_sommerfeld_coefficient_mJ_per_K2_per_mol_of_atoms": 1.16, "density_g_per_cm3": 10.04, "volume_Å3_per_atom": 21.23, "magnetic_order": "none", "formation_energy_with_spin_orbit_eV_per_atom": -0.121, "band_gap_with_spin_orbit_eV": 0.0, "states_at_fermi_level_with_spin_orbit_per_eV_per_atom": 0.48, "dimensions_of_bonding": 3, "is_polar": false, "nearest_neighbours_Å": {"Ru–As": 2.39, "Ru–Bi": 2.77}, "neighbours": {"Ru": "3 As (1 at 2.39 and 2 at 2.41 Å), 3 Bi (1 at 2.77, 1 at 2.81 and 1 at 2.83 Å) and 1 Ru at 2.90 Å", "Bi": "3 Ru (1 at 2.77, 1 at 2.81 and 1 at 2.83 Å), 5 As (1 at 2.89 and 4 at 3.49 to 3.62 Å) and 1 Bi at 3.42 Å [1 more As at 3.77 Å]", "As": "3 Ru (1 at 2.39 and 2 at 2.41 Å) and 5 Bi (1 at 2.89 and 4 at 3.49 to 3.62 Å)"}, "lowest_mixture_of_other_formulas": [{"formula": "RuAs2", "space_group": "Pnnm", "share_of_atoms": 0.5, "formation_energy_eV_per_atom": -0.451, "structure_is_from": "the Materials Project"}, {"formula": "Bi", "share_of_atoms": 0.333}, {"formula": "Ru", "share_of_atoms": 0.167}], "energy_above_that_mixture_meV_per_atom": 88}, "notes_on_the_results": {"notes": ["The values with spin–orbit coupling rest on a further run, with no atom moved. All the others leave it out. In our tests on six compounds, our DFT code and VASP differed by 0.01 eV per atom on average in the coupling's effect on the formation energy. The coupling's change in the states at the Fermi level is only rough, above all near a band's edge, since its tetrahedra aren't corrected for the bands' curvature.", "Through its 3 As, Ru shares edges with 1 Ru and 4 Bi, and corners with 4 Ru (Ru–As–Ru 129 to 135°) and 7 Bi. Through its 5 As, Bi shares a face with 1 Bi, edges with 4 Ru and 1 Bi, and corners with 7 Ru and 14 Bi (Bi–As–Bi 61 to 150°).", "The formation energy is relative to hcp Ru, rhombohedral Bi and black As (not its usual form).", "No lower state came from starting with parallel or opposed spins."]}, "run_times": {"relaxation_and_ground_state": ["The learned potential PET-MAD, first guess at the structure, which DFT may not use (12 atoms): 14 s on 4 vCPUs (AMD EPYC).", "Our DFT code, r²SCAN single point, 3 runs (12 atoms): from 12 s (144 k-points, light settings) to 22 s (40 k-points, spin-polarised) on 4 vCPUs (AMD EPYC), summing to 48 s.", "Our DFT code, r²SCAN single point, 9 runs: from 9 s to 17 s (both of those: 12 atoms, 150 k-points, spin-polarised, light settings) on 16 vCPUs (AMD EPYC), summing to 2.0 min.", "Our DFT code, r²SCAN relaxation (12 atoms, 150 k-points, 8 steps): 19 s on 16 vCPUs (AMD EPYC).", "Our DFT code, r²SCAN single point with band energies (12 atoms, 180 k-points, bands at 282 k-points): 16 s on 16 vCPUs (AMD EPYC).", "Our DFT code, r²SCAN single point with density of states (12 atoms, 80 k-points, 640-point k-mesh for the density of states): 15 s on 16 vCPUs (AMD EPYC).", "Our DFT code, r²SCAN+SOC single point with density of states (12 atoms, 80 k-points, 640-point k-mesh for the density of states): 49 s on 16 vCPUs (AMD EPYC).", "Together these used 63 vCPU-minutes."]}}